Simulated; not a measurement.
{"formula": "CsRb2Ga3F12", "space_group": "R-3m", "property": "relaxed structure and formation energy", "method": {"name": "r²SCAN", "program": "dft", "known_error": "On oxides and halides in our tests, it missed measured formation enthalpies by 0.07 eV per atom and volumes by 1% on average. Its competing phases and elements may have used any of our builds. Put on one zero, their energies agreed within 0.13 meV per atom in nine of ten, but about one magnetic run in fifty ended in another state."}, "notes": ["A learned potential took the relaxation's first steps, and DFT finished it. No distortion of lower symmetry was looked for, except any that an order of spins or orbitals brings, so the crystal may be unstable against one.", "The hull is built from a list of measured and predicted phases of these elements, in the same method. Most of those were relaxed by a learned potential and then loosely by DFT, which in a few left the potential's cell as it was.", "A label such as F1 counts that element's sites, in the structure's order.", "The formation energy is relative to bcc Cs, bcc Rb, α-Ga and F₂ molecules.", "Our list of phases has no other structure of this formula, so none was compared.", "The gap of a halide in r²SCAN is typically 25 to 35% too narrow, by our tests."], "values": {"formation_energy_eV_per_atom": -2.996, "energy_above_hull_meV_per_atom": 31, "cohesive_energy_eV_per_atom": 4.18, "band_gap_eV": 6.24, "gap_is_direct": false, "least_direct_gap_eV": 6.27, "density_g_per_cm3": 4.21, "volume_Å3_per_atom": 16.25, "magnetic_order": "none", "dimensions_of_bonding": 3, "is_polar": false, "nearest_neighbours_Å": {"Ga–F": 1.82, "Rb–F": 2.79, "Cs–F": 2.88}, "neighbours": {"Cs": "12 F (6 at 2.88 and 6 at 3.21 Å)", "Rb": "6 F (3 at 2.79 and 3 at 3.25 Å) [distorted RbF₆ trigonal prism; 9 more F at 3.71 to 3.74 Å]", "Ga": "6 F (2 at 1.82 and 4 at 1.95 Å) [GaF₆ octahedron]", "F1": "2 Ga at 1.95 Å (140° apart), 1 Cs at 3.21 Å and 1 Rb at 3.25 Å", "F2": "1 Ga at 1.82 Å, 1 Rb at 2.79 Å and 1 Cs at 2.88 Å"}, "shortest_distances_of_other_pairs_Å": {"Ga–Ga": 3.68, "Cs–Ga": 3.78}, "lowest_mixture_of_other_formulas": [{"formula": "RbGaF4", "space_group": "Pmmn", "share_of_atoms": 0.5, "formation_energy_eV_per_atom": -3.024, "structure_is_by_analogy": true}, {"formula": "Cs2RbGa3F12", "space_group": "R-3m", "share_of_atoms": 0.5, "formation_energy_eV_per_atom": -3.031, "structure_is_from": "Alexandria"}], "energy_above_that_mixture_meV_per_atom": 31}, "structure": {"cell": {"a": 7.355, "c": 18.734}, "sites": [["Cs", "3a", 0, 0, 0], ["Rb", "6c", 0, 0, 0.3788], ["Ga", "9d", 0.5, 0, 0.5], ["F", "18h", 0.1275, 0.8725, 0.1479], ["F", "18h", 0.134, 0.866, 0.739]], "relaxed_in": "r²SCAN", "before_relaxation": {"source": "a calculated one from the Alexandria database", "space_group": "R-3m", "cell": {"a": 7.504, "c": 18.9}, "sites": [["Cs", "3a", 0, 0, 0], ["Rb", "6c", 0, 0, 0.3781], ["Ga", "9d", 0.5, 0, 0.5], ["F", "18h", 0.1277, 0.8723, 0.1483], ["F", "18h", 0.1359, 0.8641, 0.7382]]}}, "notes_on_the_results": {"notes": ["Through its 6 F, Ga shares corners with 4 Ga (Ga–F–Ga 140°). That count leaves out Cs and Rb.", "No moments survive from a start with parallel spins.", "The band gap is indirect, from the zone-boundary point k = (0, 0.5, 1) to Γ. The least direct gap lies at Γ. Here k is in the reciprocal axes of the conventional cell."]}, "run_times": {"relaxation_and_ground_state": ["The learned potential PET-MAD, first guess at the structure, which DFT may not use (18 atoms): 7 s on 4 vCPUs (AMD EPYC).", "r²SCAN single point, 2 runs (18 atoms): 21 s (5×5×5 k-mesh) and 23 s (3×3×3 k-mesh, spin-polarised) on 4 vCPUs (Intel Xeon).", "r²SCAN relaxation (18 atoms, 3×3×3 k-mesh, 5 steps): 19 s on 4 vCPUs (Intel Xeon).", "r²SCAN single point with band energies, 2 runs (18 atoms, 3×3×3 k-mesh): 20 s (bands at 19 k-points) and 29 s (bands at 33 k-points) on 4 vCPUs (Intel Xeon).", "Together these used 7.9 vCPU-minutes."]}}